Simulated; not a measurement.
{"formula": "CaFe2AmO6", "space_group": "P2_1", "property": "effective masses", "method": {"name": "r²SCAN+U without spin–orbit coupling or phonons, as the bare bands' conductivity masses, averaged over each edge's carriers at 300 K", "program": "The DFT code and BoltzTraP2 26.3.1"}, "notes": ["A carrier's mass is the harmonic mean over directions.", "The distance to the next band is the least at one k-point, among the states within 0.1 eV of the edge.", "The moments are held in their order, which a real crystal may have lost at 300 K. Another order, even of nearly the same energy, can halve or double a heavy mass.", "Values are capped at 50 mₑ. A heavier mass is only rough, and the interpolation's noise can make it far too light.", "These masses can depend strongly on the U, and with the same U two codes differed by a quarter in one of our tests. Real carriers in such a crystal may hop as small polarons, which are left out.", "In reality an actinide's 5f bands are much changed by spin–orbit coupling and by correlation, which are left out, so the figures for any edge that is made of them are only a rough guide.", "Coordinates of k are in the reciprocal axes of the conventional cell.", "The remaining notes are on the crystal's structure and ground state.", "Nearly all the compounds of Am from which the hull is built are copies of like elements' compounds, so a missing competing phase is likelier than usual.", "A partly filled 5f shell has several states in r²SCAN, and a calculation can end in one that is up to 0.1 eV per atom above the lowest, with another gap and another ranking of the magnetic orders. An order of the 5f electrons can distort a crystal far more here than it really does: in our tests it strained a cubic one by 3.5%. In our tests against measurement, r²SCAN bound trivalent americium too weakly, by about 0.8 eV for each Am atom, and tetravalent by 0.4. So it can make americium divalent where it really isn't.", "The ground state's moments on americium are the spins alone, without the orbital moments that spin–orbit coupling brings. In trivalent americium, the usual kind, the orbital moment cancels the spin, so americium may really have no moment.", "r²SCAN puts the filled 5f levels of americium too high and the empty ones too low, so the real gap may be much wider than r²SCAN's, as it was by 1.5 to 2 eV in our tests of three dioxides.", "With spin–orbit coupling a gap in r²SCAN+U is usually too narrow, so it needn't be nearer the real one than the gap without.", "r²SCAN+U can choose the wrong magnetic order, or give one to a crystal that really has none."], "caution": "Some of these results are doubtful; see the notes after them.", "values": {"electron_mass_mₑ": "over 50", "electron_masses_by_direction_mₑ": {"at 22° from the normal to the ab plane": 48, "along b": "over 50", "at 22° from a": "over 50"}, "electron_density_of_states_mass_mₑ": 28, "effective_density_of_conduction_states_at_300_K_per_cm3": 3.7e+21, "conduction_bottom_at": "zone-boundary point k = (0, 0.5, 0)", "distance_to_the_next_conduction_band_of_its_spin_eV": 0.01, "hole_mass_mₑ": 11, "hole_masses_by_direction_mₑ": {"along b": 8.1, "at 2° from c": 9.5, "at 2° from the normal to the bc plane": 19}, "hole_density_of_states_mass_mₑ": 15, "effective_density_of_valence_states_at_300_K_per_cm3": 1.5e+21, "valence_top_at": "near k = (0.04, 0.43, 0.28)", "distance_to_the_next_valence_band_of_its_spin_eV": 0.06}, "structure": {"cell": {"a": 5.354, "b": 7.681, "c": 5.617, "beta": 90.02}, "sites": [["Ca", "2a", 0.0194, 0, 0.4411], ["Fe", "2a", 0.0068, 0.2421, 0.9924], ["Fe", "2a", 0.4963, 0.2436, 0.5077], ["Am", "2a", 0.4869, 0.9653, 0.9288], ["O", "2a", 0.1204, 0.5014, 0.9638], ["O", "2a", 0.2056, 0.8117, 0.7184], ["O", "2a", 0.2093, 0.1927, 0.7086], ["O", "2a", 0.2957, 0.8115, 0.2084], ["O", "2a", 0.314, 0.1966, 0.192], ["O", "2a", 0.396, 0.4982, 0.451]], "relaxed_in": "r²SCAN+U (U = 2.5 eV on Fe)", "starting_structure": "a guess, made by putting other elements into another crystal's structure, with its cell estimated from like compounds, by learned potentials and a fit to DFT's volumes"}, "ground_state": {"method": "r²SCAN+U", "program": "dft", "energy_above_hull_meV_per_atom": 55, "magnetic_order": "antiferromagnetic"}, "notes_on_the_results": {"notes": ["The conduction band comes within 0.02 eV of its bottom at a point near k = (0.04, 0.39, −0.15) too.", "Electrons, whose edge lies at the zone-boundary point k = (0, 0.5, 0): 48.5 mₑ at 22° from the normal to the ab plane, 65 along b and 72 at 22° from a, with a harmonic mean of 60. Their band comes within 0.02 eV of that edge at a point near k = (0.04, 0.39, −0.15), where the gap counts as direct. Their density-of-states mass, with all bands and valleys, is 27.9 mₑ. At the edge's own wavevector, the next band of its spin lies 0.07 eV higher. Among the states within 0.1 eV of the edge, that vertical distance falls to about 0.01 eV.", "The valence band comes within 0.02 eV of its top at a point near k = (0.04, 0.39, −0.15) too.", "HSE06 puts the valence top at zone-boundary point k = (0.5, 0, 0), so the holes' masses may differ from these.", "The gap of these bands, 0.96 eV, is well under HSE06's, 2.20, so their edges may be other states than the real ones, or have other shapes.", "The remaining notes are on the crystal's structure and ground state.", "The crystal's relaxation began in space group P-1 with 20 atoms in the primitive cell, and didn't keep that symmetry."], "on_the_method": {"known_error": "We have no test on magnets or on bands as narrow as its electrons' and holes', whose masses depend strongly on the functional and the U, and whose real carriers often hop as small polarons."}}, "run_times": {"this_property": ["r²SCAN+U single point with band energies, 6 runs (20 atoms, 180 k-points, spin-polarised): from 3.0 min (bands at 2 k-points) to 6.5 min (bands at 320 k-points) on 16 vCPUs (Intel Xeon), summing to 28 min.", "BoltzTraP2, band interpolation and Boltzmann transport (20 atoms, 16 bands, 459 irreducible k-points): 14 s on 4 vCPUs (Intel Xeon).", "Together these used 7.4 vCPU-hours."]}}